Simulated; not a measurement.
{"formula": "Sc5Pd6Ga", "space_group": "Immm", "property": "relaxed structure and formation energy", "method": {"name": "r²SCAN", "program": "dft", "known_error": "On alloys and other crystals with few anions or none in our tests, it missed measured formation enthalpies by 0.05 eV per atom and volumes by 1.5% on average. Its competing phases and elements may have used any of our builds. Put on one zero, their energies agreed within 0.13 meV per atom in nine of ten, but about one magnetic run in fifty ended in another state."}, "notes": ["A learned potential took the relaxation's first steps, and DFT finished it. No distortion of lower symmetry was looked for, except any that an order of spins or orbitals brings, so the crystal may be unstable against one.", "The hull is built from a list of measured and predicted phases of these elements, in the same method. Most of those were relaxed by a learned potential and then loosely by DFT, which in a few left the potential's cell as it was.", "In our tests the cohesive energies of 22 transition metals missed by 0.4 eV per atom on average, and a compound carries its elements' errors in proportion.", "The states at the Fermi level are averaged over about 0.1 eV.", "A label such as Sc1 counts that element's sites, in the structure's order.", "The formation energy is relative to hcp Sc (ferromagnetic in r²SCAN, unlike the real metal; the moments lower that metal by about 40 meV per Sc atom), fcc Pd (ferromagnetic in r²SCAN, unlike the real metal; the moments lower that metal by about 10 meV per Pd atom) and α-Ga.", "Our list of phases has no other structure of this formula, so none was compared."], "values": {"formation_energy_eV_per_atom": -0.873, "energy_above_hull_meV_per_atom": 36, "cohesive_energy_eV_per_atom": 4.84, "band_gap_eV": 0.0, "states_at_fermi_level_per_eV_per_atom": 0.55, "unenhanced_sommerfeld_coefficient_mJ_per_K2_per_mol_of_atoms": 1.3, "density_g_per_cm3": 7.48, "volume_Å3_per_atom": 17.27, "magnetic_order": "none", "dimensions_of_bonding": 3, "is_polar": false, "nearest_neighbours_Å": {"Sc–Pd": 2.77, "Pd–Ga": 2.81}, "neighbours": {"Sc1": "8 Pd (4 at 2.79 and 4 at 2.81 Å), 4 Sc at 3.28 Å and 2 Ga at 3.28 Å", "Sc2": "8 Pd (2 at 2.77, 4 at 2.82 and 2 at 2.92 Å), 2 Ga at 3.17 Å and 4 Sc (2 at 3.28 and 2 at 3.29 Å)", "Sc3": "8 Pd (2 at 2.78, 2 at 2.81 and 4 at 2.83 Å) and 6 Sc (4 at 3.28 and 2 at 3.29 Å)", "Pd1": "6 Sc (2 at 2.77, 2 at 2.79 and 2 at 2.81 Å), 2 Ga at 2.86 Å and 5 Pd (1 at 3.14 and 4 at 3.24 Å)", "Pd2": "7 Sc at 2.78 to 2.92 Å, 1 Ga at 2.81 Å and 6 Pd (2 at 3.24, 3 at 3.26 and 1 at 3.29 Å)", "Ga": "8 Pd (4 at 2.81 and 4 at 2.86 Å) and 6 Sc (4 at 3.17 and 2 at 3.28 Å)"}, "lowest_mixture_of_other_formulas": [{"formula": "Sc3Pd4", "space_group": "R-3", "share_of_atoms": 0.583, "formation_energy_eV_per_atom": -0.918, "structure_is_by_analogy": true}, {"formula": "ScPdGa", "space_group": "Pnma", "share_of_atoms": 0.25, "formation_energy_eV_per_atom": -0.892, "structure_is_from": "the Materials Project"}, {"formula": "ScPd", "space_group": "Pm-3m", "share_of_atoms": 0.167, "formation_energy_eV_per_atom": -0.908, "structure_is_from": "the Materials Project"}], "energy_above_that_mixture_meV_per_atom": 36}, "structure": {"cell": {"a": 4.601, "b": 6.557, "c": 13.737}, "sites": [["Sc", "2a", 0, 0, 0], ["Sc", "4i", 0, 0, 0.3413], ["Sc", "4j", 0.5, 0, 0.1698], ["Pd", "4h", 0, 0.2603, 0.5], ["Pd", "8l", 0, 0.2511, 0.1661], ["Ga", "2d", 0.5, 0, 0.5]], "relaxed_in": "r²SCAN", "before_relaxation": {"source": "a calculated one from the Alexandria database", "space_group": "Immm", "cell": {"a": 4.624, "b": 6.586, "c": 13.857}, "sites": [["Sc", "2a", 0, 0, 0], ["Sc", "4i", 0, 0, 0.3403], ["Sc", "4j", 0.5, 0, 0.1692], ["Pd", "4h", 0, 0.2591, 0.5], ["Pd", "8l", 0, 0.2499, 0.1666], ["Ga", "2d", 0.5, 0, 0.5]]}}, "notes_on_the_results": {"notes": ["The relaxed crystal is itself among the listed phases, one from Alexandria.", "No lower state came from starting with parallel or opposed spins."]}, "run_times": {"relaxation_and_ground_state": ["The learned potential PET-MAD, first guess at the structure, which DFT may not use (12 atoms): 13 s on 4 vCPUs (AMD EPYC).", "r²SCAN single point, 10 runs (12 atoms): from 10 s (160 k-points, light settings) to 20 s (160 k-points, spin-polarised, light settings) on 4 vCPUs (AMD EPYC), summing to 2.5 min.", "r²SCAN single point (12 atoms, 432 k-points): 15 s on 16 vCPUs (AMD EPYC).", "r²SCAN relaxation (12 atoms, 192 k-points, 5 steps): 16 s on 16 vCPUs (AMD EPYC).", "r²SCAN single point with band energies (12 atoms, 240 k-points, bands at 171 k-points): 16 s on 16 vCPUs (AMD EPYC).", "Together these used 23 vCPU-minutes."]}}